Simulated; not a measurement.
{"formula": "Bi14Te13S8", "space_group": "R-3", "property": "lattice thermal conductivity", "of": {"temperature_K": 600}, "method": {"name": "the phonons' Boltzmann equation with three-phonon, four-phonon and isotope scattering, and wave-like tunnelling between branches, on forces from r²SCAN+rVV10", "program": "The DFT code, phono3py 4.13 and FourPhonon 1.3, with our own scripts for the force constants", "known_error": "In our tests near 300 K, some in PBEsol, crystals that were too anharmonic for this method or had imaginary modes came out at 0.3 to 4 times the measured value."}, "notes": ["The crystal is taken as perfectly ordered, and any mixing of its elements on one kind of site, as in a solid solution, would usually lower the conductivity, and greatly if their masses differ widely.", "An element's sites are numbered in the order in which the structure lists them.", "Wavevectors q are in the reciprocal axes of the conventional cell.", "The vibrations are calculated without spin–orbit coupling, which can shift them with such heavy atoms.", "The remaining notes are on the crystal's structure and ground state.", "The ground state's band edges weren't searched for again with spin–orbit coupling, so its gap with that may be too wide. The ground state's two gaps alone don't show whether spin–orbit coupling has inverted the bands.", "Without spin–orbit coupling, the gap in r²SCAN+rVV10 of a compound of Pb, Bi or Po can be far wider than the real one, as it is in PbTe and Bi₂Te₃.", "With spin–orbit coupling a gap in r²SCAN+rVV10 is usually too narrow, unless the bands are inverted, so it needn't be nearer the real one than the gap without."], "caution": "Some of these results are doubtful; see the notes after them.", "values": {"conductivity_W_per_m_K": null}, "structure": {"cell": {"a": 11.206, "c": 30.682}, "sites": [["Bi", "6c", 0, 0, 0.3923], ["Bi", "18f", 0.0432, 0.2295, 0.2772], ["Bi", "18f", 0.052, 0.2475, 0.0613], ["Te", "3a", 0, 0, 0], ["Te", "18f", 0.0518, 0.2408, 0.8833], ["Te", "18f", 0.0618, 0.2426, 0.4509], ["S", "6c", 0, 0, 0.2323], ["S", "18f", 0.0419, 0.237, 0.666]], "relaxed_in": "r²SCAN+rVV10", "starting_structure": "a calculated one from the Materials Project"}, "ground_state": {"method": "r²SCAN+rVV10", "program": "dft", "energy_above_hull_meV_per_atom": 17, "magnetic_order": "none"}, "notes_on_the_results": {"notes": ["The conductivity isn't settled, since at 600 K the calculated widths of its phonons are on average 9.5% of their frequencies, and we trust this perturbation theory only up to 8%. The fitted force constants give no imaginary phonon.", "Much of the heat would pass by tunnelling between modes, which this method overestimates in a crystal of weakly bound layers, chains or molecules. The solution itself came to 0.69 W/(m K), as a mean over directions. That and the figures below may be far off, and count as no values. In our tests, crystals that were too anharmonic mostly came out at 0.4 to 0.9 times their measured conductivities, but CuI at 4 times. The force constants were fitted to the forces in 48 randomly displaced supercells, with Born charges found by perturbation theory with r²SCAN.", "By direction, the solution came to 0.88 W/(m K) in the plane of a and b, and 0.31 along c. The lowest isn't settled, since much of it is tunnelling between modes, which this method overestimates across weakly bound layers or chains.", "The heat capacity is 1.30 MJ/(m³ K). In displacements as large as classical thermal motion's, the cubic forces are 27% of the harmonic ones. The strongest bonds set that figure, which says little of a loosely held atom. Over all the modes, most of which carry little heat, the phonons' widths are on average 9.5% of their frequencies. Four-phonon collisions make 12% of the scattering of those that carry the heat.", "Half of the heat is carried by phonons below 21 cm⁻¹, and nine tenths below 34, in a spectrum that reaches 232. Half is carried by free paths of over 32 nm, in modes that hold 0.37% of the heat capacity. Half is carried by phonons that are faster than 1.5 km/s, and half by those that live longer than 17 ps. These medians follow whichever modes still carry the heat, so more scattering can raise them.", "By frequency, in steps of 10 cm⁻¹ from zero, the shares of the heat are 15, 32, 40, 6, 1 and 2%, with 5% above 60. By branch, counted from the lowest at each wavevector, the first 6 carry 33, 23, 31, 2, 2 and 1%, and the other 99 together 9%.", "These are the 8 modes with the largest shares of the heat on this mesh of 225 wavevectors, each with its number of equivalent wavevectors, its frequency, speed and lifetime, and their joint share: branch 3 at q = (1/5, 0, 0), ×6, 21 cm⁻¹, 2.9 km/s, 18 ps, 7.3%; branch 3 at q = (1/5, 0, 1/3), ×6, 21 cm⁻¹, 2.8 km/s, 19 ps, 5.7%; branch 1 at q = (1/5, 0, 0), ×6, 9 cm⁻¹, 1.5 km/s, 52 ps, 5.5%; branch 3 at q = (0, 1/5, 1/3), ×6, 23 cm⁻¹, 2.7 km/s, 14 ps, 4.1%; branch 2 at q = (0, 1/5, 1/3), ×6, 13 cm⁻¹, 1.9 km/s, 27 ps, 4.0%; branch 3 at q = (0, 0, 1/3), ×2, 7 cm⁻¹, 2.0 km/s, 140 ps, 3.9%; branch 1 at q = (1/5, 0, 1/3), ×6, 11 cm⁻¹, 1.6 km/s, 37 ps, 3.5%; branch 1 at q = (0, 1/5, 1/3), ×6, 10 cm⁻¹, 1.2 km/s, 57 ps, 3.4%. The modes nearest Γ also stand for the longer waves that the mesh misses, so their shares, and those of the lowest frequencies, depend on the mesh.", "It would be 10% higher without four-phonon scattering, the same with one isotope of each element, and the same by relaxation times, which treat every collision as resisting the flow. Tunnelling between modes gives 36% of it, or 0.25 W/(m K), which is left out of the shares of the heat above. Our own correction for the longest sound waves, which phono3py's mesh samples poorly, gives 12% of the conductivity. In grains of 100 nm, whose walls scatter every phonon, it is 0.57 W/(m K), or 83% as much. That includes 0.25 W/(m K) of tunnelling, which was calculated again with the walls' scattering added to the modes' widths. Of the heat in those grains, tunnelling aside, half is carried below 21 cm⁻¹ and nine tenths below 41, and the lowest three branches carry 82%. Tunnelling isn't calculated again for the mean values without four-phonon scattering and with one isotope of each element, but is held at 0.25 W/(m K).", "By the fitted force constants, the lowest optical mode at Γ is 34 cm⁻¹, moving the atoms mostly perpendicular to c, with 76% of its kinetic energy on Bi (40% on Bi3 and 28% on Bi2) and 24% on Te (17% on Te2); and the lowest mode of the waves that double the cell, at q = (0, 0, 3/2), is 13 cm⁻¹, moving the atoms mostly perpendicular to c, with 69% of its kinetic energy on Bi (32% on Bi2 and 28% on Bi3) and 27% on Te (14% on Te2 and 11% on Te3). Under 40 cm⁻¹ the fit can be off by tens of cm⁻¹, and can hide a weak instability. A mode can be low because its atoms are heavy, so these shares needn't show which atom is held most loosely.", "At 600 K its phonons are strongly damped. Heat then also shifts their frequencies, which is left out, and can change the value by a third or more.", "Its harmonic spectrum, by frozen waves, leaves it unsettled whether any mode is imaginary."]}, "run_times": {"this_property": ["Drawing of randomly displaced supercells: 2 s on 4 vCPUs (Intel Xeon).", "r²SCAN+rVV10 single point, 52 runs: from 19 s (105 atoms, 2 k-points) to 3.6 min (105 atoms, 2×2×2 k-mesh) on 16 vCPUs, summing to 66 min.", "r²SCAN DFPT permittivity and Born charges with their ground state (35 atoms, 50 k-points, further k-points of its own for the field's response): 6.7 min on 16 vCPUs (AMD EPYC).", "phono3py and FourPhonon, phonon Boltzmann transport with three-phonon scattering and randomly sampled four-phonon processes, after a fit of force constants to given forces (35 atoms, 225 three-phonon q-points): 8.5 min on 16 vCPUs (AMD EPYC).", "Together these used 22 vCPU-hours."]}}